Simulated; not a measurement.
{"formula": "BaFe2H6", "space_group": "P6/mmm", "property": "electric field gradients and quadrupole couplings", "method": {"name": "r²SCAN", "program": "dft", "known_error": "In our tests on 74 crystals, none a known magnet or with a U, 83 quadrupole couplings lay typically 10% from the measured ones, but small ones can be far off, and in four salts with nearly degenerate d orbitals Fe's Mössbauer splittings were mostly 1.6 to 3 times too large."}, "notes": ["The gradients are for atoms at rest. Vzz is the tensor's principal value of largest size. A coupling is the size of eQVzz/h, for the isotope's tabulated quadrupole moment Q (Stone, IAEA, INDC(NDS)-0833, 2021).", "The gradients are those of the magnetic state, whose order, uneven filling of the orbitals or slight distortion can give a site a gradient or an asymmetry that the structure's symmetry forbids. Where it makes a site's atoms differ, the largest is given. An NQR line leaves out the hyperfine field of that order, which would split it.", "Our tests had no ²H.", "The remaining notes are on the crystal's structure and ground state.", "r²SCAN can give a metal moments that are too large, or that the real one lacks, and can choose the wrong order.", "r²SCAN puts the magnetic metals Cr, Fe and Co too low in energy beside many of their compounds, so this crystal's energy above the hull may be too high."], "caution": "Some of these results are doubtful; see the notes after them.", "structure": {"cell": {"a": 4.556, "c": 5.16}, "sites": [["Ba", "1a", 0, 0, 0], ["Fe", "2d", "1/3", "2/3", 0.5], ["H", "6i", 0.5, 0, 0.2905]], "relaxed_in": "r²SCAN", "starting_structure": "a calculated one, made by putting other elements into a structure from the Materials Project or the Crystallography Open Database and relaxing it with the learned potential PET-OMat"}, "values": {"sites": {"Ba": {"Vzz_1e21_V_per_m2": -4.95, "asymmetry": 0.0, "Vzz_axis": "along c", "isotope": "137Ba", "quadrupole_coupling_size_MHz": 28.2, "highest_NQR_line_MHz": 14.1}, "Fe": {"Vzz_1e21_V_per_m2": -2.2, "asymmetry": 0.0}, "H": {"Vzz_1e21_V_per_m2": -0.5, "asymmetry": 0.48, "isotope": "2H", "quadrupole_coupling_size_MHz": 0.035, "highest_NQR_line_MHz": 0.03}}}, "ground_state": {"method": "r²SCAN", "program": "dft", "energy_above_hull_meV_per_atom": 10, "magnetic_order": "antiferromagnetic", "kind_of_order_is_decided_in_this_method": false}, "notes_on_the_results": {"notes": ["At Fe and H, a coarser mesh of k-points may change the gradient by up to a quarter, or by 0.04 × 10²¹ V/m² where it is small.", "The remaining notes are on the crystal's structure and ground state.", "The magnetic order is undecided, since the lowest states are too close to rank with confidence.", "The ground state's bands, in r²SCAN, touch or overlap only slightly, and that functional can close a real gap."]}, "run_times": {"this_property": ["r²SCAN single point with electric field gradients, 2 runs (18 atoms, spin-polarised): 8 s (605 k-points) and 21 s (1,372 k-points) on 16 vCPUs (Intel Xeon)."]}}